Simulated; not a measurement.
{"formula": "LiBr", "space_group": "Fm-3m", "property": "the volume at which its energy is least, and the bulk modulus", "method": {"name": "AFQMC on the volume, starting from the crystal as relaxed in r²SCAN", "program": "Our DFT code; VASP 6.6.1", "by_quantity": ["bulk modulus: AFQMC, under hydrostatic pressure; in a supercell of 8 atoms, carried to the infinite crystal by the RPA", "volume: AFQMC; in a supercell of 8 atoms, carried to the infinite crystal by the RPA"], "in_general": "Auxiliary-field quantum Monte Carlo (AFQMC), without a constraint, in a supercell of up to 168 electrons, carried to the infinite crystal by Hartree–Fock and the random-phase approximation (RPA). It takes three volumes, without vibrations. For twelve simple crystals its volumes lay 0.9% above the measurements in Goldzak et al. (2022) on average, and r²SCAN's 1.2%. Its bulk moduli missed by 2% (at most 8%), and r²SCAN's by 3%. Our DFT code does the random walk, with harder atomic datasets than a ground state's, at their own cutoff. VASP gives Hartree–Fock and the RPA. Our own scripts choose the supercells, extrapolate in the basis and the k-mesh, and add the parts.", "caveats": ["Our DFT code calculated the energy by auxiliary-field quantum Monte Carlo (AFQMC) at 18.62, 20.58 and 22.74 Å³ per atom, in a supercell of 8 atoms at one k-point, with a basis made from PBEsol's orbitals. VASP carried it to the infinite crystal by the random-phase approximation (RPA) on Hartree–Fock orbitals.", "The errors are judged from the walk's noise, and from our tests on other crystals against measurements and in larger supercells."]}, "notes": ["Our DFT code calculated the energy by auxiliary-field quantum Monte Carlo (AFQMC) at 18.62, 20.58 and 22.74 Å³ per atom, in a supercell of 8 atoms at one k-point, with a basis made from PBEsol's orbitals. VASP carried it to the infinite crystal by the random-phase approximation (RPA) on Hartree–Fock orbitals.", "The errors are judged from the walk's noise, and from our tests on other crystals against measurements and in larger supercells. The curve's shape is r²SCAN's: the volume takes only its slope from AFQMC, and the bulk modulus its curvature too."], "values": {"volume_by_AFQMC_in_Å³_per_atom": 20.01, "correction_by_AFQMC_to_the_volume_in_%": -2.8, "bulk_modulus_by_AFQMC_in_GPa": 28}, "structure": {"cell": {"a": 5.481}, "sites": [["Li", "4a", 0, 0, 0], ["Br", "4b", 0.5, 0.5, 0.5]], "relaxed_in": "r²SCAN", "starting_structure": "a measured one from the Crystallography Open Database"}, "notes_on_the_results": {"notes": ["Volume by AFQMC: 20.01 ± 0.27 Å³ per atom, with the atoms at rest, which is 2.8% smaller than r²SCAN's 20.58. That makes a = 5.430 ± 0.025 Å.", "Bulk modulus by AFQMC: 28 ± 3 GPa, at that volume. On the same path r²SCAN gives 28 GPa, at its own volume.", "From the smallest volume to the largest, AFQMC's energy changes by 18 meV per atom, and r²SCAN's by −3. Of AFQMC's, Hartree–Fock gives −75, the RPA's correlation 86 and the walk 7.", "Found in the same way, and set against r²SCAN's, the volume with Hartree–Fock alone is far over 5% larger, and with the RPA on Hartree–Fock orbitals it is about 2% smaller."], "on_the_method": {"uncertainty_of_the_calculation": {"bulk modulus": "3.0 GPa", "volume": "0.27 Å³ per atom"}}}, "run_times": {"this_calculation": ["Our DFT code, PBEsol ground state (2 atoms, 80 k-points): 2 s on 4 vCPUs (Intel Xeon).", "Our DFT code, r²SCAN relaxation in a fixed cell, 3 runs (2 atoms, 1,024 k-points, 1 step): 1 to 2 s each on 4 vCPUs (Intel Xeon), summing to 4 s.", "Our DFT code, free-projection AFQMC energy with its PBEsol orbitals, 3 runs (8 atoms, 1 k-point, 32 correlated electrons, 104 orbitals): from 77 s (statistical error of 0.5 meV per atom) to 3.5 min (statistical error of 0.4 meV per atom) on 16 vCPUs (Intel Xeon), summing to 6.4 min."]}}